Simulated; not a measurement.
{"property": "core-level binding energies and their shifts (XPS)", "surface": "bare C54-TiSi₂(001)", "species": "N2 (nitrogen), adsorbed whole. 2 of its N are each bonded to 1 Si and 2 Ti of the surface. Within the slab 1 Si–Ti bond opened.", "structure_from": "r²SCAN+rVV10 in our DFT code relaxed it, after a search with a learned potential. It's the lowest structure found in which the adsorbate stays whole, and its reactions, which may lead lower, weren't searched for. In that functional it lies at -0.95 eV from the clean slab and the free adsorbate.", "series": ["Core levels after adsorption of light diatomic gases on bare C54-TiSi₂(001), changing the molecule", "Core levels after adsorption of N2 on bare silicides and aluminides, changing the compound"], "slab": "The slab was cut from the bulk crystal, with 4 atomic layers. The lowest 2 are held at the bulk's places. Here its cell has 32 Ti, 64 Si and 2 N in all, on 1.57 nm², which makes 0.64 of the added species per nm². This four-layer slab takes a slight (2×1) distortion, which is calculated and not a measured one. The clean face is metastable, as a rearranged form of a slab of 96 atoms lies about 1.1 eV lower in r²SCAN+rVV10.", "definition": "A binding energy is the energy that takes one electron out of that atom's core shell, with the other electrons relaxed and the nuclei held, as in the main line of an X-ray photoelectron spectrum (XPS). It counts from the Fermi level. For a shift from a gas, the clean face's work function is added. A shift is this line less the other, so that a positive one is a higher binding energy. Its initial-state part is the change in the depth of the shell's Kohn–Sham level without a hole, and its final-state part is the rest, which is negative where the hole is better screened. Satellites, multiplets and vibrations are left out.", "method": "Plane-wave PAW DFT in VASP 6.6.1, in r²SCAN, RPBE and PBEsol, all on that one structure, with a cutoff of 450 eV, real-space projectors, Gaussian smearing of 0.15 eV, a Γ-centred 3×3 mesh, and the Coulomb kernel cut off across the vacuum. The PAW files are Ti_sv, Si_GW and N_GW. Each energy is the difference of two self-consistent total energies, with and without the hole (ΔSCF). The hole is spherical and has no spin, and the rest of the core is frozen. The runs have no spin. The electron goes to the Fermi level. Our own classical correction, for a charge and its mirror image with the calculated dipole, takes out the repulsion of the hole's periodic images. Charges are Bader's, from critic2, and count the hole's own. They're only a rough guide to a shift, since a hole makes its atom's basin swell, and the border between two atoms of one element moves easily. So a species' gain of Bader electrons overstates what the hole draws from the slab, most of all where its atom is bonded to the surface. A bond here is a distance within about 0.4 Å of the sum of two covalent radii.", "scale": "The calculation gives only differences, so each functional is made to match one measured line of each element, which no shift depends on: N 1s at 405.52 eV in NH3 gas (as given by Jana and Herbert, 2023); Ti 2p3/2 at 453.8 eV from the Fermi level in titanium (as given by the X-Ray Data Booklet); Si 2p3/2 at 107.1 eV in SiH4 gas (our estimate from the 107.3 eV that Ozaki et al., 2016 give for Si 2p, which we take for the doublet's centre).", "known_errors": "Our lab check was on faces of metals, clean and with atoms or small molecules. r²SCAN missed 19 measured shifts of the substrate's own top atoms by 0.07 eV on average, or 20% of their mean size (RPBE by 0.06 eV and PBEsol by 0.06 eV), and by 0.1 at most, and had the right sign in 15 of the 15 of 0.2 eV or more. It missed 34 binding energies by 0.20 eV on average, or 0.05% (RPBE by 0.26 eV and PBEsol by 0.27 eV), and by 0.7 at most. In a change of those from one species or surface to another it missed by 0.29 eV, or 23% of the changes' mean size. That met our own marks. It had no case like this one, with such a species on this sort of substrate, so these values' errors may be larger. The scale of Ti is set in a metallic crystal, and carries over to other materials less well. On such scales r²SCAN's binding energies of gases were off from measurements by -0.1 to +0.1 eV for Sn, -1.2 to -0.3 eV for Ti, -1.1 to -0.3 eV for Cr, +0.3 to +0.4 eV for Fe and +0.2 to +0.9 eV for Co (at most 0.3%), and no other element was tested. A distance between such a line and another element's has that error too, and shifts between like compounds should be surer. On the molecules by which we chose the PAW files, r²SCAN's shifts differed on average from those of all-electron PySCF, whose whole core relaxes, by 0.04 eV for N (1%; 8 molecules; 0.02 eV in the final-state part alone), 0.09 eV for Ti (3%; 3 molecules; 0.10 eV in the final-state part alone) and 0.18 eV for Si (7%; 6 molecules; 0.11 eV in the final-state part alone). In tests on Al, Cu or Ru, a line moved by 0.02 eV on average and 0.07 at most with the holes twice as far apart, at the same coverage (6 holes, in PBEsol); by 0.01 eV on average and 0.02 at most with a finer k-mesh (6 holes, in PBEsol); by 0.04 eV on average and 0.14 at most with a cutoff of 600 eV and exact projectors (6 holes, in r²SCAN). At the top of a tall species the holes' distance moved one by 0.11 eV. No thicker slab of a metal was tested. No shift of a surface species from a free molecule was checked against measurements, and such a one also has the error of the face's vacuum level. The lines are for this coverage, and include the field of the species in the other cells. In three PBEsol tests outside metals, a quarter of the coverage moved a line by 0.14 to 0.37 eV, or 14 to 27% of the species' change to the vacuum level. A line also depends on its structure: bonds 0.02 Å shorter moved one molecule's Hf 4f by 0.22 eV.", "not_calculated": "The lines of 1 further sort of atom in or beside the species.", "substrate": {"about": "Its own lines are of a hole in a supercell of 108 atoms of the bulk crystal, at the slab's calculated lattice. The scales' crystals have lattices of their own, so even a pure metal's line can differ a little from the one that sets its scale.", "binding_energy_eV": {"Ti 2p3/2": {"r²SCAN": 453.35, "RPBE": 453.39, "PBEsol": 453.36}, "Si 2p3/2": {"r²SCAN": 98.97, "RPBE": 99.08, "PBEsol": 99.16}}, "clean_face's_work_function_eV": {"r²SCAN": 3.76, "RPBE": 3.66, "PBEsol": 3.84}, "work_function_with_the_species_in_r²SCAN_eV": 3.89}, "lines": [{"line": "N 1s", "atom": "N1", "which_is": "N in N2, bonded to N, and to Si and 2 Ti of the surface", "atoms_like_it_with_itself": 2, "bond_lengths_ang": {"N": [1.41], "surface Si": [1.76], "surface Ti": [2.05, 2.27]}, "height_over_the_clean_face's_outermost_heavy_atom_ang": 0.4, "binding_energy_eV": {"r²SCAN": 398.09, "RPBE": 398.1, "PBEsol": 398.31}, "shifts": [{"from": "free N2's N bonded to N", "eV": {"r²SCAN": -8.03, "RPBE": -7.91, "PBEsol": -7.72}, "initial-state_part_in_r²SCAN_eV": -1.87, "final-state_part_in_r²SCAN_eV": -6.16}], "in_r²SCAN": {"bader_charge_without_and_with_the_hole_e": [-1.28, -1.14], "species'_gain_of_bader_electrons_with_the_hole": 0.71, "correction_for_the_hole's_images_already_included_eV": 0.0}}, {"line": "Ti 2p3/2", "atom": "Ti2", "which_is": "surface Ti bonded to 8 Si, and to 2 N of the species", "atoms_like_it_with_itself": 1, "bond_lengths_ang": {"Si": "2.72 to 2.91", "species N": [2.25, 2.27]}, "height_over_the_clean_face's_outermost_heavy_atom_ang": -1.8, "binding_energy_eV": {"r²SCAN": 454.18, "RPBE": 454.16, "PBEsol": 454.14}, "shifts": [{"from": "the substrate's own line", "eV": {"r²SCAN": 0.83, "RPBE": 0.77, "PBEsol": 0.78}, "initial-state_part_in_r²SCAN_eV": 1.03, "final-state_part_in_r²SCAN_eV": -0.2}], "in_r²SCAN": {"bader_charge_without_and_with_the_hole_e": [1.37, 0.96], "correction_for_the_hole's_images_already_included_eV": 0.0}}, {"line": "Si 2p3/2", "atom": "Si3", "which_is": "surface Si bonded to 2 Si and 2 Ti, and to N of the species", "atoms_like_it_with_itself": 1, "bond_lengths_ang": {"Si": [2.42, 2.46], "Ti": [2.49, 3.1], "species N": [1.77]}, "height_over_the_clean_face's_outermost_heavy_atom_ang": 0.2, "binding_energy_eV": {"r²SCAN": 99.55, "RPBE": 99.61, "PBEsol": 99.72}, "shifts": [{"from": "the substrate's own line", "eV": {"r²SCAN": 0.58, "RPBE": 0.53, "PBEsol": 0.56}, "initial-state_part_in_r²SCAN_eV": 0.52, "final-state_part_in_r²SCAN_eV": 0.06}], "in_r²SCAN": {"bader_charge_without_and_with_the_hole_e": [0.48, -0.2], "correction_for_the_hole's_images_already_included_eV": 0.0}}, {"line": "Ti 2p3/2", "atom": "Ti4", "which_is": "surface Ti bonded to 7 Si, and to N of the species", "atoms_like_it_with_itself": 1, "bond_lengths_ang": {"Si": "2.51 to 3.10", "species N": [2.05]}, "height_over_the_clean_face's_outermost_heavy_atom_ang": -0.1, "binding_energy_eV": {"r²SCAN": 453.71, "RPBE": 453.74, "PBEsol": 453.71}, "shifts": [{"from": "the substrate's own line", "eV": {"r²SCAN": 0.36, "RPBE": 0.35, "PBEsol": 0.35}, "initial-state_part_in_r²SCAN_eV": 0.6, "final-state_part_in_r²SCAN_eV": -0.24}], "in_r²SCAN": {"bader_charge_without_and_with_the_hole_e": [1.34, 0.94], "correction_for_the_hole's_images_already_included_eV": 0.0}}, {"line": "Ti 2p3/2", "atom": "Ti5", "which_is": "surface Ti bonded to 6 Si, and to N of the species", "atoms_like_it_with_itself": 1, "bond_lengths_ang": {"Si": [2.5, 2.56, 2.58, 2.69, 2.74, 2.97], "species N": [2.04]}, "height_over_the_clean_face's_outermost_heavy_atom_ang": -0.1, "binding_energy_eV": {"r²SCAN": 453.8, "RPBE": 453.82, "PBEsol": 453.79}, "shifts": [{"from": "the substrate's own line", "eV": {"r²SCAN": 0.45, "RPBE": 0.43, "PBEsol": 0.43}, "initial-state_part_in_r²SCAN_eV": 0.71, "final-state_part_in_r²SCAN_eV": -0.26}], "in_r²SCAN": {"bader_charge_without_and_with_the_hole_e": [1.33, 0.93], "correction_for_the_hole's_images_already_included_eV": 0.0}}], "agreement_of_the_functionals": {"shifts_whose_sign_they_agree_on": 5, "shifts_whose_sign_they_disagree_on": 0, "their_mean_span": "0.09 eV, or 4% of the shifts' mean size"}, "clean_face's_top_atoms'_binding_energies_in_r²SCAN_eV": ["Si bonded to 2 Si and 4 Ti, 0.1 Å deep: 99.04", "Ti bonded to 8 Si, 0.1 Å deep: 453.74", "Ti bonded to 10 Si, 2.2 Å deep: 453.35", "Ti bonded to 10 Si, 2.1 Å deep: 453.68", "Si bonded to 2 Si and 5 Ti, 2.2 Å deep: 99.11"], "structure": {"about": "In Å, with z along the outward normal. The atoms with lines are numbered, and the rest of the species and the slab's nearest atoms follow.", "cell_ang": [[12.547, 0.0, 0.0], [-1.763, 12.492, 0.0], [0.0, 0.0, 17.0]], "atoms": ["N1 0.00 0.00 0.00", "Ti2 -0.27 -0.65 -2.15", "Si3 0.71 -2.52 -0.17", "Ti4 1.98 0.29 -0.46", "Ti5 -2.54 -1.58 -0.46", "N -0.56 -1.30 -0.02", "Si -1.23 1.26 -0.15", "Si 3.07 -2.04 -0.41", "Si 0.60 -3.30 -2.50", "Ti 0.94 -4.99 -0.43", "Si -2.00 -2.85 -2.55", "Si 1.46 1.56 -2.56", "Si -2.91 -0.15 -2.55", "Si 2.38 -1.12 -2.56", "Si -3.57 0.79 -0.42", "Si 3.80 2.23 -0.43", "Si -4.26 -3.65 -0.46", "Si 1.23 2.90 -0.33", "Si -1.74 -4.20 -0.31", "Si 4.69 -0.17 -0.34", "Si -1.12 2.02 -2.49", "Si -1.19 -1.67 -4.71", "Si 0.67 0.39 -4.71", "Si -5.42 -0.87 -0.45", "Ti -4.76 -2.22 -2.56", "Ti 4.23 0.95 -2.60", "Ti -2.05 0.92 -4.71", "Ti 1.53 -2.20 -4.71"]}, "run_times": ["the ground state of a slab in VASP, in PBEsol and then RPBE and then r²SCAN (98 atoms): 1,322 s on 16 vCPUs (AMD EPYC).", "a core hole of a slab in VASP, in PBEsol and then RPBE and then r²SCAN, 5 runs (98 atoms): 2,311 to 4,194 s each on 16 vCPUs (AMD EPYC, Intel Xeon)."]}